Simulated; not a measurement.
{"formula": "Mg2CdZnSe4", "space_group": "I-42m", "property": "point defect", "of": {"defect": "N on Se's site"}, "method": {"name": "DD-RSH-CAM supercell at one k-point, with the atoms held where r²SCAN+rVV10 left them after a search in PBEsol, and corrected for its size", "program": "VASP 6.6.1, with our DFT code for the band gap and the permittivities, and pydefect 0.10.1 for the correction", "known_error": "Four deep acceptors' levels were 0.4 to 1.2 eV deeper than measured."}, "notes": ["Charges from +3 to −1 were calculated, in a supercell of 48 atoms whose images lie 11.0 Å apart. There, at one mean-value k-point, away from Γ, VASP relaxed 17 defect structures with PBEsol, and then, with r²SCAN+rVV10, the best at each charge that the defect held. A relaxation stops, often at its first step in the second functional, once it is predicted to gain under 4 meV more in the first or 8 meV in the second, and that gain is counted. One that runs out of steps may have up to 50 meV left. The size correction (after Kumagai and Oba) uses a static permittivity of 7.9 to 8.1 by axis.", "Only the nearest neighbours are listed, so longer bonds may be left out.", "The remaining notes are on the crystal's structure and ground state.", "The gap in r²SCAN+rVV10 is typically 20 to 30% too narrow, by our tests."], "caution": "Some of these results are doubtful; see the notes after them.", "values": {"host_band_gap_eV": 3.45, "stable_charges": [2, 1, -1], "transition_levels": [{"charges": "+2/+1", "above_valence_band_eV": 0.33, "below_conduction_band_eV": 3.13}, {"charges": "+1/-1", "above_valence_band_eV": 1.05, "below_conduction_band_eV": 2.41}]}, "structure": {"cell": {"a": 5.918, "c": 11.706}, "sites": [["Mg", "4d", 0, 0.5, 0.25], ["Cd", "2a", 0, 0, 0], ["Zn", "2b", 0, 0, 0.5], ["Se", "8i", 0.2359, 0.2359, 0.3755]], "relaxed_in": "r²SCAN+rVV10", "starting_structure": "a calculated one from the Alexandria database"}, "ground_state": {"method": "r²SCAN+rVV10", "program": "our DFT code", "energy_above_hull_meV_per_atom": 20, "magnetic_order": "none"}, "notes_on_the_results": {"notes": ["VASP then ran DD-RSH-CAM on five of the defect's structures and on the perfect cell, with the atoms held. Those are the states that were stable in r²SCAN or might become so, and the hybrid hasn't tested any other charge. The valence-band top is the perfect cell's highest level, moved by r²SCAN's step from its k-point to the true top, and the gap of 3.5 eV is DD-RSH-CAM's by our DFT code. DD-RSH-CAM's share of exact exchange falls from 100% at short range to 19% at long range, which is the inverse of the crystal's electronic permittivity, and is half way between at 0.4 Å.", "As the Fermi level rises through the gap, the defect's charge goes from +2 to +1, then −1. (+2/+1) lies 0.33 eV above the valence-band top and 3.13 eV below the conduction-band bottom. (+1/−1) lies 1.05 eV above the valence-band top and 2.41 eV below the conduction-band bottom. It takes more than one electron at once (negative U), and there the charge 0 lies 0.26 eV higher.", "Counting from the valence-band top, the study from r²SCAN+rVV10's energies, in HSE06's gap of 2.7 eV, has (+1/0) unsettled at 0.27 eV; (0/−1) at 0.54 eV. That puts (0/−1) 2.18 eV below HSE06's conduction-band bottom. That study's energy at a charge of 0 isn't plain r²SCAN's, whose self-interaction tends to spread a carrier. The trapped hole's energy is taken from its orbital, as calculated in the same structure without that carrier.", "At a charge of −1, it has 1 Zn at 1.95 Å, 2 Mg at 2.02 Å and 1 Cd at 2.21 Å, where Se had 1 Zn at 2.45 Å, 2 Mg at 2.56 Å and 1 Cd at 2.65 Å. At a charge of +1, it has 1 Zn at 2.00 Å, 1 Se at 2.00 Å and 2 Mg at 2.08 Å, where Se had 1 Zn at 2.45 Å, 2 Mg at 2.56 Å and 1 Cd at 2.65 Å (of which 1 Cd is now 4.38 Å away), and lies 1.1 Å off the site, and one Se atom has moved 1.0 Å towards the defect's site. At a charge of +2, with one unpaired electron and 84% of the atoms' spin on one Se and one N, it has 1 Se at 1.88 Å, 1 Zn at 2.04 Å and 2 Mg at 2.14 Å, where Se had 1 Zn at 2.45 Å, 2 Mg at 2.56 Å and 1 Cd at 2.65 Å (of which 1 Cd is now 4.42 Å away), and lies 1.1 Å off the site, and one Se atom has moved 1.3 Å towards the defect's site.", "At a charge of +2, DD-RSH-CAM leaves a force of 1.2 eV/Å, net of any in the perfect cell, on an atom, so that state might gain up to some tenths of an eV by relaxing. With self-interaction taken out, the study in r²SCAN traps a hole 0.54 eV from the valence-band top, at a charge of 0. Methods can differ by half an eV or more on such a carrier, even on one structure."]}, "run_times": {"this_property": ["Our DFT code, r²SCAN DFPT permittivity and Born charges with their ground state (8 atoms, 75 k-points, further k-points of its own for the field's response): 45 s on 4 vCPUs (AMD EPYC).", "Our DFT code, RPA@r²SCAN dielectric matrix at one q-point with its ground state (8 atoms, 4 k-points, 855 empty bands, 150 eV screening cutoff): 15 s on 16 vCPUs (AMD EPYC).", "Our DFT code, DD-RSH-CAM single point (8 atoms, 75 k-points): 25 s on 16 vCPUs (AMD EPYC 9R45).", "Our DFT code, r²SCAN single point, 2 runs (8 atoms): 6 s (75 k-points) and 11 s (200 k-points) on 4 vCPUs.", "Our DFT code, r²SCAN single point with band energies, 3 runs (8 atoms): from 5 s (75 k-points, bands at 3 k-points) to 17 s (75 k-points, bands at 49 k-points) on 4 vCPUs, summing to 30 s.", "Our DFT code, HSE06 single point (8 atoms, 75 k-points): 55 s on 16 vCPUs (AMD EPYC).", "Our DFT code, r²SCAN DFPT Γ-point phonons, permittivity and Born charges with their ground state (8 atoms, 75 k-points, further k-points of its own for the field's response): 23 s on 16 vCPUs (AMD EPYC).", "pydefect, finite-size charge corrections, 30 runs: 2 to 4 s each on 4 vCPUs, summing to 80 s.", "Its runs, timed or not, include those on the perfect crystal, and the semilocal search for the defect's structures."]}}